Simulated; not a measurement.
{"formula": "CsLiPaTe3", "space_group": "P2_1/m", "property": "magnetic ground state among collinear orders", "method": {"name": "r²SCAN+rVV10", "program": "dft", "known_error": "On compounds of Ce, Yb and the actinides in our tests, it told rightly whether a magnet has a net moment or is an antiferromagnet in 29 of 41, and gave moments to 30 of 43 that have no magnetic order. Its competing phases and elements may have used any of our builds. Put on one zero, their energies agreed within 0.13 meV per atom in nine of ten, but about one magnetic run in fifty ended in another state."}, "notes": ["The moments are spins alone, and a site's is that within a sphere whose radius is about 0.4 of its atom's shortest bond.", "The values with spin–orbit coupling rest on a further run, with no atom moved and the spins started along c. All the others leave it out.", "Few compounds of Pa have been made, so a missing competing phase is likelier than usual.", "A partly filled 5f shell has several states in r²SCAN, and a calculation can end in one that is up to 0.1 eV per atom above the lowest, with another gap and another ranking of the magnetic orders.", "The moments on protactinium are the spins alone, without the orbital moment, which opposes the spin and is usually as large or larger. The real moments on protactinium, and their order, may be quite different, or they may vanish.", "The fillings of the 5f orbitals in these states weren't compared, so some of the difference between them may not be a coupling of the spins.", "With moments on an open 5f shell, the gap in r²SCAN+rVV10 was typically one to two thirds of HSE06's in our tests, both without spin–orbit coupling, which may narrow them.", "With spin–orbit coupling a gap in r²SCAN+rVV10 is usually too narrow, so it needn't be nearer the real one than the gap without."], "caution": "Some of these results are doubtful; see the notes after them.", "values": {"magnetic_order": "antiferromagnetic", "kind_of_order_is_decided_in_this_method": true, "net_moment_μB_per_formula_unit": 0.0, "site_moments_μB": {"Pa": [1.05, -1.05]}, "with_spin_orbit": {"sizes_of_spin_moments_μB": {"Pa": 0.95}}, "without_it_on_the_same_k_points": {"sizes_of_spin_moments_μB": {"Pa": 1.05}}, "list_of_orders": [{"order": "the ground state's order (spins opposed in all of the Pa–Pa pairs at 4.49 Å, half at 4.60 Å, half at 8.33 Å and half at 8.42 Å)", "energy_meV_per_magnetic_atom": -99}, {"order": "spins opposed in none of the Pa–Pa pairs at 4.49 Å, none at 4.60 Å, all at 8.33 Å and none at 8.42 Å", "energy_meV_per_magnetic_atom": 0.0}, {"order": "parallel spins", "energy_meV_per_magnetic_atom": 0}, {"order": "spins opposed in none of the Pa–Pa pairs at 4.49 Å, none at 4.60 Å, all at 8.33 Å and all at 8.42 Å", "energy_meV_per_magnetic_atom": 0.0}]}, "structure": {"cell": {"a": 10, "b": 4.583, "c": 10.658, "beta": 109.04}, "sites": [["Cs", "2e", 0.2165, 0.25, 0.2628], ["Li", "2e", 0.079, 0.25, 0.5987], ["Pa", "2e", 0.6837, 0.25, 0.1526], ["Te", "2e", 0.1197, 0.25, 0.8729], ["Te", "2e", 0.53, 0.25, 0.8437], ["Te", "2e", 0.7909, 0.25, 0.4503]], "relaxed_in": "r²SCAN+rVV10", "starting_structure": "a calculated one from the Alexandria database"}, "ground_state": {"method": "r²SCAN+rVV10", "program": "dft", "energy_above_hull_meV_per_atom": 5}, "notes_on_the_results": {"notes": ["By their coarse meshes of k-points, the list's energies can be several meV off.", "Spins are opposed in all of the Pa–Pa pairs at 4.58 Å and in half at 4.64 Å. The spins form alternating (012) layers, 3.4 Å apart.", "This is the lowest state found from ten collinear starts. The list's distances and energies, per Pa, are from rougher runs with fewer k-points, on the structure relaxed from parallel spins. With the two compared states relaxed and with the full k-points, this state lies 115 meV per Pa below parallel spins. The list leaves out further states, from +0.1 up. In the list, the states at 0.0 and 0 are metals.", "The ground state's band edges weren't searched for again with spin–orbit coupling, so its gap with that may be too wide."]}}